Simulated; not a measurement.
{"series": "As on N in GaN", "what_changes": "the dopant's concentration, and with it the shape of its ordered array", "about": "These values are gathered from the members' own records, and the series may have further members that aren't given here. A pair of members is compared in the methods that have both. The methods disagree on it if two put it in opposite orders, each by more than any stated margin, and it's otherwise too close to tell if one is within that margin. Signs are counted likewise. A percentage is null where the mean size is within the margin. Agreement between methods doesn't show that they're right.", "quantities": [{"quantity": "free electrons for each dopant, with holes negative", "methods_and_checks": ["Plane-wave PAW calculations in VASP 6.6.1 (our patched build) of ordered supercells with the undoped lattice, on r²SCAN's structures (with rVV10 in a layered host), with no spin–orbit coupling. Our own script unfolds their bands onto the host's."], "members": [{"member": "1.39% of the N sites (6.1×10²⁰ cm⁻³)", "note": "In r²SCAN, TASK and LAK other states lie between the host's edges, so the cell's own gap is narrower.", "r²SCAN": 0.0, "TASK": 0.0, "LAK": 0.0}, {"member": "2.78% of the N sites (1.2×10²¹ cm⁻³)", "note": "In HSE06, r²SCAN, TASK and LAK a band edge isn't well defined.", "HSE06": 0.0, "r²SCAN": 0.0, "TASK": 0.0, "LAK": 0.0}, {"member": "6.25% of the N sites (2.7×10²¹ cm⁻³)", "note": "In HSE06, r²SCAN, TASK and LAK a band edge isn't well defined.", "HSE06": 0.0, "r²SCAN": 0.0, "TASK": 0.0, "LAK": 0.0}], "agreement": {"margin": 0.15, "all methods": {"on_each_member's_sign": {"agree": 0, "disagree": 0, "too_close_to_tell": 3}, "on_each_pair's_order": {"agree": 0, "disagree": 0, "too_close_to_tell": 3}}, "TASK against r²SCAN": {"on_each_member's_sign": {"agree": 0, "disagree": 0, "too_close_to_tell": 3}, "on_each_pair's_order": {"agree": 0, "disagree": 0, "too_close_to_tell": 3}, "mean_difference": 0.0, "mean_absolute_difference_as_percent_of_the_mean_size": null, "mean_absolute_difference_in_changes_between_members_as_percent_of_their_mean_size": null}, "LAK against r²SCAN": {"on_each_member's_sign": {"agree": 0, "disagree": 0, "too_close_to_tell": 3}, "on_each_pair's_order": {"agree": 0, "disagree": 0, "too_close_to_tell": 3}, "mean_difference": 0.0, "mean_absolute_difference_as_percent_of_the_mean_size": null, "mean_absolute_difference_in_changes_between_members_as_percent_of_their_mean_size": null}, "HSE06 against r²SCAN": {"on_each_member's_sign": {"agree": 0, "disagree": 0, "too_close_to_tell": 2}, "on_each_pair's_order": {"agree": 0, "disagree": 0, "too_close_to_tell": 1}, "mean_difference": 0.0, "mean_absolute_difference_as_percent_of_the_mean_size": null, "mean_absolute_difference_in_changes_between_members_as_percent_of_their_mean_size": null}}}, {"quantity": "the gap between the cell's own filled and empty bands, at the undoped lattice, in eV", "methods_and_checks": ["Plane-wave PAW calculations in VASP 6.6.1 (our patched build) of ordered supercells with the undoped lattice, on r²SCAN's structures (with rVV10 in a layered host), with no spin–orbit coupling. Our own script unfolds their bands onto the host's. It's over the k-points that were run, and counts the dopant's own bands. It's negative where they overlap, and isn't given where the carriers are clearly free or a band is partly filled. "], "members": [{"member": "1.39% of the N sites (6.1×10²⁰ cm⁻³)", "note": "In r²SCAN, TASK and LAK other states lie between the host's edges, so the cell's own gap is narrower.", "r²SCAN": 2.084, "TASK": 2.726, "LAK": 2.456}, {"member": "2.78% of the N sites (1.2×10²¹ cm⁻³)", "note": "In HSE06, r²SCAN, TASK and LAK a band edge isn't well defined.", "HSE06": 2.625, "r²SCAN": 1.848, "TASK": 2.482, "LAK": 2.229}, {"member": "6.25% of the N sites (2.7×10²¹ cm⁻³)", "note": "In HSE06, r²SCAN, TASK and LAK a band edge isn't well defined.", "HSE06": 1.911, "r²SCAN": 1.182, "TASK": 1.764, "LAK": 1.554}], "agreement": {"margin": 0.01, "all methods": {"on_each_member's_sign": {"agree": 3, "disagree": 0}, "on_each_pair's_order": {"agree": 3, "disagree": 0}}, "TASK against r²SCAN": {"on_each_member's_sign": {"agree": 3, "disagree": 0}, "on_each_pair's_order": {"agree": 3, "disagree": 0}, "mean_difference": 0.619, "mean_absolute_difference_as_percent_of_the_mean_size": 36.3, "mean_absolute_difference_in_changes_between_members_as_percent_of_their_mean_size": 6.7}, "LAK against r²SCAN": {"on_each_member's_sign": {"agree": 3, "disagree": 0}, "on_each_pair's_order": {"agree": 3, "disagree": 0}, "mean_difference": 0.375, "mean_absolute_difference_as_percent_of_the_mean_size": 22.0, "mean_absolute_difference_in_changes_between_members_as_percent_of_their_mean_size": 1.0}, "HSE06 against r²SCAN": {"on_each_member's_sign": {"agree": 2, "disagree": 0}, "on_each_pair's_order": {"agree": 1, "disagree": 0}, "mean_difference": 0.753, "mean_absolute_difference_as_percent_of_the_mean_size": 49.7, "mean_absolute_difference_in_changes_between_members_as_percent_of_their_mean_size": 7.2}}}, {"quantity": "the lattice's mean linear strain over the dopants' density, in Å³", "methods_and_checks": ["r²SCAN in VASP 6.6.1 (our patched build): the stress of an ordered supercell, relaxed at the undoped lattice, over the host's stiffness. Against measured lattices, for 17 dopants in Si, Ge, diamond, GaAs, GaSb and two oxides, the median error in the strain over the dopants' density was 0.25 Å³, or 9%, with every sign right, which passed our check. In those oxides, Nb's in SrTiO₃ was 1% too large, and Sn's in In₂O₃ 37% too small. It has no layered host."], "members": [{"member": "1.39% of the N sites (6.1×10²⁰ cm⁻³)", "note": "In r²SCAN, TASK and LAK other states lie between the host's edges, so the cell's own gap is narrower.", "r²SCAN": 5.66}, {"member": "2.78% of the N sites (1.2×10²¹ cm⁻³)", "note": "In HSE06, r²SCAN, TASK and LAK a band edge isn't well defined.", "r²SCAN": 5.74}, {"member": "6.25% of the N sites (2.7×10²¹ cm⁻³)", "note": "In HSE06, r²SCAN, TASK and LAK a band edge isn't well defined.", "r²SCAN": 5.95}]}]}